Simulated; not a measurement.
{"formula": "BiFeO3", "space_group": "R3c", "property": "the elastic constants, and the bulk, shear and Young's moduli", "method": {"name": "small strains, starting from the crystal as relaxed in optB88-vdW", "program": "VASP 6.6.1", "run_in": "optB88-vdW", "as_run": ["VASP strained the relaxed crystal, in optB88-vdW."], "by_quantity": ["bulk modulus: optB88-vdW, Hill's mean"], "in_general": "The cell is strained slightly along each independent direction, its atoms are relaxed, and the elastic constants are read from the stresses, in the ground state's own method and magnetic order. The moduli are Hill's means for a dense polycrystal at 0 K. They say how a perfect crystal gives at first, and nothing of when it yields or breaks. Our DFT code, VASP or ABINIT gives the forces and stresses, and our own scripts fit the constants to them. Outside our DFT code they also relax the atoms, and they correct VASP's stress for its cutoff."}, "notes": ["VASP strained the relaxed crystal, in optB88-vdW."], "caution": "Some of these results are doubtful; see the notes after them.", "values": {"bulk_modulus_in_GPa": 111, "shear_modulus_in_GPa": 37, "Young's_modulus_in_GPa": 101}, "structure": {"cell": {"a": 5.602, "c": 13.829}, "sites": [["Bi", "6a", 0, 0, 0], ["Fe", "6a", 0, 0, 0.2265], ["O", "18b", 0.1012, 0.3499, 0.2894]], "relaxed_in": "optB88-vdW", "starting_structure": "a measured one from the Crystallography Open Database"}, "notes_on_the_results": {"notes": ["Elastic constants in GPa (atoms relaxed under strains of about 1%, x along a and y in the plane of a and b): C₁₁ = 215, C₁₂ = 126, C₁₃ = 56.6, C₃₃ = 142, C₄₄ = 35.5, C₁₄ = 23.1.", "A polycrystal, by Hill's mean: bulk modulus 111 GPa, shear modulus 37.5 GPa, Young's modulus 101 GPa, Poisson's ratio 0.35. The crystal is so anisotropic that the mean is only a rough guide, since Reuss's and Voigt's bounds put the shear modulus between 29.6 and 45.4 GPa."]}, "run_times": {"this_calculation": ["The learned potential PET-OMat, finite-difference Hessian to precondition DFT's relaxation, 5 runs (10 atoms): 13 to 20 s each on 4 vCPUs (AMD EPYC), summing to 83 s.", "VASP, optB88-vdW relaxation in a fixed cell for the elastic constants, 5 runs (10 atoms, 432 k-points, spin-polarised): from 6.0 min (2 steps) to 19 min (4 steps) on 16 vCPUs (AMD EPYC), summing to 73 min.", "Together these used 20 vCPU-hours."]}}